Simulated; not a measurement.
{"formula": "Sr4Fe4O11", "space_group": "Pnnm", "property": "orbital make-up of the electronic states", "method": {"name": "r²SCAN+U (U = 2.5 eV on Fe), with Löwdin's projections of the states", "program": "our DFT code", "known_error": "In our tests on eleven compounds of Cr to Ni, VASP's U, which acts on other orbitals than our DFT code's, gave the d states 1 to 9 points more of the valence edge, in one made the lowest empty state another band's, and moved the d states' centre up by up to 0.4 eV and the anion's p down by up to 0.6 in the five where those were compared, while another choice of orbitals often changes a share by 10 to 60% of itself."}, "notes": ["Our DFT code projects the states on free atoms' orbitals, made orthogonal by Löwdin's method, and our own script averages over energy, so counts and shares are approximate.", "A shell's centre is the mean energy of the middle 80% of its filled states, over all its element's atoms, and its marks are the means around their 10% and 90% points. Its count includes its share of the bonds, so a formally empty shell has one too.", "What a shell has below the lowest energy that is counted, as in the 2s bands of N, O and F, is left out, so its count can be short.", "Energies are from the valence-band top, and states are counted down to −12 eV. A shell may have gaps between its marks, so its centre is a mean and needn't be a level. Weight in a distant band can pull a mark far out, and the centre too.", "The U lowers the filled states of the shell that it acts on and raises the empty ones, so these figures depend on its size.", "The shares of the highest filled and the lowest empty state are means over any states that are degenerate with them. Those within 0.3 eV can differ, since a flatter band nearby can outweigh that state.", "The rest of the states lies in shells that aren't named, such as most elements' outer s, or in no orbital, as between the atoms. Most metals' empty p shells aren't projected on, so their neighbours' counts and shares take in part of that weight.", "The empty d shell of Sr is projected on for the shares, and not for the counts.", "The d shell of Sr is wide enough to take in part of the neighbours' states, so its weight in the filled states can be too high.", "The remaining notes are on the crystal's structure and ground state.", "In our tests on oxides, the gap in r²SCAN with a U missed measured ones by 0.5 eV on average, and was about as often too wide as too narrow.", "r²SCAN+U can choose the wrong magnetic order, or give one to a crystal that really has none."], "caution": "The crystal's structure or ground state is in some doubt; see the notes after the results.", "values": {"filled_shells": {"Fe 3d": {"electrons_per_atom": 5.7, "centre_eV": -5.83, "lower_mark_eV": -7.2, "upper_mark_eV": -2.0}, "O 2p": {"electrons_per_atom": 5.2, "centre_eV": -2.68, "lower_mark_eV": -5.6, "upper_mark_eV": -1.0}}, "shares_within_0.3_eV_of_the_valence_band_top_percent": {"O 2p": 66, "Fe 3d": 26, "Sr 4d": 1, "the rest": 7}, "shares_within_0.3_eV_of_the_conduction_band_bottom_percent": {"O 2p": 65, "Fe 3d": 29, "Sr 4d": 1, "the rest": 6}, "shares_of_the_highest_filled_state_percent": {"O 2p": 66, "Fe 3d": 28, "the rest": 5}, "shares_of_the_lowest_empty_state_percent": {"O 2p": 69, "Fe 3d": 26, "the rest": 5}}, "structure": {"cell": {"a": 5.489, "b": 10.944, "c": 7.765}, "sites": [["Sr", "8h", 0.2354, 0.1274, 0.2574], ["Fe", "4g", 0.2395, 0.8672, 0], ["Fe", "4g", 0.2419, 0.3765, 0], ["O", "2a", 0, 0, 0], ["O", "2b", 0, 0, 0.5], ["O", "2c", 0, 0.5, 0], ["O", "4g", -0.0097, 0.2571, 0], ["O", "4g", 0.4768, 0.2404, 0], ["O", "8h", 0.2281, 0.3872, 0.2604]], "relaxed_in": "r²SCAN+U (U = 2.5 eV on Fe)", "starting_structure": "a calculated one from the Materials Project"}, "ground_state": {"method": "r²SCAN+U", "program": "our DFT code", "energy_above_hull_meV_per_atom": 26, "magnetic_order": "antiferromagnetic"}, "notes_on_the_results": {"notes": ["The remaining notes are on the crystal's structure and ground state.", "The crystal lies 26 meV per atom above another structure of this formula, a measured one (COD 1521171) in space group Cmmm.", "The electrons with a U may settle in several states, and this is the lowest that a search found in this cell."]}, "run_times": {"this_property": ["Our DFT code, r²SCAN+U single point with density of states, 2 runs (38 atoms, 72 k-points, 350-point k-mesh for the density of states, spin-polarised): 4.8 to 6.0 min each on 16 vCPUs.", "Of these, the runs added for the analysis of the shells (methods run: r²SCAN+U) used 96 vCPU-minutes.", "Of these, the runs added for the analysis of the band edges (methods run: r²SCAN+U) used 77 vCPU-minutes.", "A calculation may also rest on runs that weren't added for it."]}}